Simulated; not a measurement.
{"formula": "Sn5Se6", "space_group": "C2/m", "property": "electric field gradients and quadrupole couplings", "method": {"name": "r²SCAN+rVV10", "program": "dft", "known_error": "In our tests on 74 crystals, 83 quadrupole couplings of various elements lay typically 10% from the measured ones, and within 25% four times in five, though small ones can be far off."}, "notes": ["The gradients are for atoms at rest. Vzz is the tensor's principal value of largest size. A site's number counts its element's sites in the structure's order.", "Spin–orbit coupling is left out, which can move the gradients at and beside Sn. In our tests it moved some heavy elements' by next to nothing, and Bi's in Bi₂Se₃ by over half."], "caution": "Some of these results are doubtful; see the notes after them.", "values": {"sites": {"Sn1": {"Vzz_1e21_V_per_m2": 1.99, "asymmetry": 0.0}, "Sn2": {"Vzz_1e21_V_per_m2": 1.72, "asymmetry": 0.59}, "Sn3": {"Vzz_1e21_V_per_m2": 1.93, "asymmetry": 0.39}, "Se1": {"Vzz_1e21_V_per_m2": -11.9, "asymmetry": 0.18, "Vzz_axis": "towards a neighbouring Sn"}, "Se2": {"Vzz_1e21_V_per_m2": -9.7, "asymmetry": 0.28, "Vzz_axis": "towards a neighbouring Sn"}}}, "structure": {"cell": {"a": 7.129, "b": 12.369, "c": 7.149, "beta": 109.3}, "sites": [["Sn", "2a", 0, 0, 0], ["Sn", "4g", 0, 0.3315, 0], ["Sn", "4h", 0, 0.1633, 0.5], ["Se", "4i", 0.2437, 0, 0.7411], ["Se", "8j", 0.2459, 0.1696, 0.2474]], "relaxed_in": "r²SCAN+rVV10", "starting_structure": "a calculated one from the Alexandria database"}, "ground_state": {"method": "r²SCAN+rVV10", "program": "dft", "energy_above_hull_meV_per_atom": 46, "magnetic_order": "none"}, "notes_on_the_results": {"notes": ["By Löwdin's projections, Se1's p orbital along the axis of Vzz holds 1.60 electrons, and the two across it 1.44 each on average; Se2's p orbital along the axis of Vzz holds 1.57 electrons, and the two across it 1.45 each on average. These counts move charge from anions to cations, so they compare only between sites with like neighbours, and to about 0.03 electron. So small an imbalance says little about the gradient.", "At Sn1, Sn2 and Sn3, a coarser mesh of k-points may change the gradient by up to a quarter, or by 0.04 × 10²¹ V/m² where it is small."]}, "run_times": {"this_property": ["r²SCAN+rVV10 single point with electric field gradients, 2 runs (11 atoms): 34 s (9×9×9 k-mesh) and 35 s (288 k-points) on 16 vCPUs (Intel Xeon).", "r²SCAN+rVV10 single point (11 atoms, 288 k-points): 15 s on 16 vCPUs (AMD EPYC).", "Together these used 22 vCPU-minutes."]}}